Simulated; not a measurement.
{"formula": "Zn2SeS", "space_group": "P3m1", "property": "self-trapping of a carrier as a small polaron", "of": {"carrier": "hole"}, "method": {"name": "r²SCAN supercell at one k-point, searched from several distortions in PBEsol, with the carrier's self-interaction avoided by taking its energy from an orbital of the distorted, neutral cell and its forces from a run with a twentieth of it", "program": "VASP 6.6.1, with our DFT code for the permittivities", "known_error": "In 34 cases in oxides and halides, of which only three were free holes, it agreed with measurement on whether a carrier traps itself."}, "notes": ["The remaining notes are on the crystal's structure and ground state.", "The gap in r²SCAN is typically 20 to 30% too narrow, by our tests."], "caution": "The crystal's structure or ground state is in some doubt; see the notes after the results.", "values": {"trapping_energy_eV": 0.0}, "structure": {"cell": {"a": 3.903, "c": 6.411}, "sites": [["Zn", "1a", 0, 0, 0], ["Zn", "1b", "1/3", "2/3", 0.4775], ["Se", "1a", 0, 0, 0.6166], ["S", "1b", "1/3", "2/3", 0.1136]], "relaxed_in": "r²SCAN", "starting_structure": "a calculated one from the Open Quantum Materials Database"}, "ground_state": {"method": "r²SCAN", "program": "our DFT code", "energy_above_hull_meV_per_atom": 16, "magnetic_order": "none"}, "notes_on_the_results": {"notes": ["The supercell has 48 atoms, and its images lie 10.1 Å apart. In that cell, at one mean-value k-point, away from Γ, VASP relaxed six starting distortions with PBEsol, in which none bound the hole, and then the likeliest of them with r²SCAN. In r²SCAN, at that k-point, the undistorted cell's highest filled orbital is 61% on Se, 24% on Zn and 15% on S, counting only what lies within spheres about the atoms.", "No self-trapped hole was found. From the likeliest starting structure it spread too far to count as localised in both functionals, even when the forces that it exerts on the atoms were artificially increased. So the trapping energy is given as 0. A large polaron, wider than the cell, isn't ruled out.", "A starting distortion around a single atom was calculated for Se, Zn and S. The valence-band top is mixed with Zn's 3d levels, which r²SCAN puts too high. That favours a free hole, so a hole that would trap itself may have been missed.", "The remaining notes are on the crystal's structure and ground state.", "Another structure of this formula, one from the Materials Project in space group P-4m2, lies 6 meV per atom below the crystal."]}, "run_times": {"this_property": ["Our DFT code, r²SCAN single point (4 atoms, 144 k-points): 4 s on 4 vCPUs (AMD EPYC).", "Our DFT code, r²SCAN DFPT Γ-point phonons, permittivity and Born charges with their ground state (4 atoms, 240 k-points, further k-points of its own for the field's response): 36 s on 4 vCPUs (AMD EPYC)."]}}